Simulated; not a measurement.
{"formula": "Sc2SnC", "space_group": "P6_3/mmc", "property": "electric field gradients and quadrupole couplings", "method": {"name": "r²SCAN", "program": "dft", "known_error": "In our tests on 74 crystals, 83 quadrupole couplings of various elements lay typically 10% from the measured ones, and within 25% four times in five, though small ones can be far off."}, "notes": ["The gradients are for atoms at rest. Vzz is the tensor's principal value of largest size. A coupling is the size of eQVzz/h, for the isotope's tabulated quadrupole moment Q (Stone, IAEA, INDC(NDS)-0833, 2021).", "Spin–orbit coupling is left out, which can move the gradients at and beside Sn. In our tests it moved some heavy elements' by next to nothing, and Bi's in Bi₂Se₃ by over half."], "caution": "Some of these results are doubtful; see the notes after them.", "values": {"sites": {"Sc": {"Vzz_1e21_V_per_m2": 1.27, "asymmetry": 0.0, "Vzz_axis": "along c", "isotope": "45Sc", "quadrupole_coupling_size_MHz": 6.74, "highest_NQR_line_MHz": 1.44}, "Sn": {"Vzz_1e21_V_per_m2": -37.1, "asymmetry": 0.0}, "C": {"Vzz_1e21_V_per_m2": 0.5, "asymmetry": 0.0}}}, "structure": {"cell": {"a": 3.378, "c": 14.766}, "sites": [["Sc", "4f", "1/3", "2/3", 0.5819], ["Sn", "2c", "1/3", "2/3", 0.25], ["C", "2a", 0, 0, 0]], "relaxed_in": "r²SCAN", "starting_structure": "a calculated one, made by putting other elements into a structure from the Materials Project or the Crystallography Open Database and relaxing it with the learned potential PET-OMat"}, "ground_state": {"method": "r²SCAN", "program": "dft", "energy_above_hull_meV_per_atom": 0, "magnetic_order": "none"}, "notes_on_the_results": {"notes": ["At Sn and C, a coarser mesh of k-points may change the gradient by up to a quarter, or by 0.04 × 10²¹ V/m² where it is small."]}, "run_times": {"this_property": ["r²SCAN single point with electric field gradients (8 atoms, 3,456 k-points): 8 s on 16 vCPUs (AMD EPYC).", "r²SCAN single point with electric field gradients (8 atoms, 1,805 k-points): 14 s on 4 vCPUs (AMD EPYC).", "Together these used 3.1 vCPU-minutes."]}}